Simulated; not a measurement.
{"formula": "NaEuP2O7", "space_group": "P2_1/c", "property": "effective masses", "method": {"name": "r²SCAN without spin–orbit coupling or phonons, as the bare bands' conductivity masses, averaged over each edge's carriers at 300 K", "program": "The DFT code and BoltzTraP2 26.3.1"}, "notes": ["A carrier's mass is the harmonic mean over directions.", "The distance to the next band is the least at one k-point, among the states within 0.1 eV of the edge.", "Spin–orbit coupling on its heavy atoms can change the masses markedly.", "The moments are held in their order, which a real crystal may have lost at 300 K. Another order, even of nearly the same energy, can halve or double a heavy mass.", "Values are capped at 50 mₑ. A heavier mass is only rough, and the interpolation's noise can make it far too light.", "Coordinates of k are in the reciprocal axes of the conventional cell.", "The remaining notes are on the crystal's structure and ground state.", "r²SCAN puts Eu's filled 4f levels too high, which narrows the gap of a compound of divalent Eu or closes it, and its volume can be 5% too small. It also binds trivalent Eu too weakly, by about 0.6 eV for each Eu atom beyond its usual error, in our test against measurement.", "Beside the open 4f shell of trivalent Ce, Eu or Yb, the gap in r²SCAN usually opens at the 4f levels, and was 4 to 8 times too narrow in our tests on five oxides.", "r²SCAN can choose the wrong magnetic order, or give one to a crystal that really has none."], "caution": "Some of these results are doubtful; see the notes after them.", "values": {"electron_mass_mₑ": 13, "electron_masses_by_direction_mₑ": {"at 13° from [10−1]": 6.8, "at 31° from the normal to the bc plane": 13, "along b": "over 50"}, "electron_density_of_states_mass_mₑ": 9.5, "effective_density_of_conduction_states_at_300_K_per_cm3": 7.3e+20, "conduction_bottom_at": "zone-boundary point k = (0.5, 0.5, 0)", "distance_to_the_next_conduction_band_of_its_spin_eV": 0.0, "hole_mass_mₑ": 5.5, "hole_masses_by_direction_mₑ": {"along a": 1.9, "normal to the ab plane": 35, "along b": "over 50"}, "hole_density_of_states_mass_mₑ": 9.6, "effective_density_of_valence_states_at_300_K_per_cm3": 7.5e+20, "valence_top_at": "zone-boundary point k = (0, 0.5, 0)", "distance_to_the_next_valence_band_of_its_spin_eV": 0.0}, "structure": {"cell": {"a": 5.264, "b": 8.414, "c": 13.439, "beta": 111.34}, "sites": [["Na", "4e", 0.1399, 0.1124, 0.4228], ["Eu", "4e", 0.4594, 0.1961, 0.7324], ["P", "4e", 0.0809, 0.5022, 0.3186], ["P", "4e", 0.2302, 0.7434, 0.9686], ["O", "4e", 0.0425, 0.16, 0.5867], ["O", "4e", 0.1328, 0.1741, 0.8244], ["O", "4e", 0.1889, 0.5705, 0.4378], ["O", "4e", 0.2236, 0.0409, 0.2309], ["O", "4e", 0.2546, 0.575, 0.2606], ["O", "4e", 0.3094, 0.7381, 0.0881], ["O", "4e", 0.4459, 0.6782, 0.929]], "relaxed_in": "r²SCAN", "starting_structure": "a calculated one from the Materials Project"}, "ground_state": {"method": "r²SCAN", "program": "dft", "energy_above_hull_meV_per_atom": 0, "magnetic_order": "antiferromagnetic", "kind_of_order_is_decided_in_this_method": false}, "notes_on_the_results": {"notes": ["Electrons, whose edge lies at the zone-boundary point k = (0.5, 0.5, 0): 6.75 mₑ at 13° from [10−1], 12.9 at 31° from the normal to the bc plane and 140 along b, with a harmonic mean of 12.9. Their density-of-states mass, with all bands and valleys, is 9.48 mₑ. At the edge's own wavevector, the next band of its spin lies 0.09 eV higher. Among the states within 0.1 eV of the edge, that vertical distance falls to zero.", "Holes, whose edge lies at the zone-boundary point k = (0, 0.5, 0): 1.92 mₑ along a, 35.4 normal to the ab plane and 680 along b, with a harmonic mean of 5.45. Their density-of-states mass, with all bands and valleys, is 9.65 mₑ. At the edge's own wavevector, the next band of its spin lies 0.03 eV lower. Among the states within 0.1 eV of the edge, that vertical distance falls to zero.", "HSE06 puts the valence top at zone-boundary point k = (0, 0, 0.5), so the holes' masses may differ from these.", "The gap of these bands, 0.49 eV, is well under HSE06's, 2.94, so their edges may be other states than the real ones, or have other shapes.", "The remaining notes are on the crystal's structure and ground state.", "Its Eu has a moment of about 6 μB, which marks it as trivalent, or nearly so. The real trivalent ion has no moment in its ground state, since its orbital moment, which is left out here, cancels its spin. r²SCAN also puts its one empty majority-spin 4f level at or just above the Fermi level, which closes any real gap or makes it far too narrow.", "The magnetic order is undecided, since the lowest states are too close to rank with confidence."], "on_the_method": {"known_error": "We have no test on magnets or on bands as narrow as its electrons' and holes', whose masses depend strongly on the functional, and whose real carriers often hop as small polarons."}}, "run_times": {"this_property": ["r²SCAN single point with band energies, 7 runs (44 atoms, 72 k-points, spin-polarised): from 1.8 min (bands at 36 k-points) to 5.2 min (bands at 217 k-points) on 16 vCPUs (AMD EPYC), summing to 27 min.", "BoltzTraP2, band interpolation and Boltzmann transport (44 atoms, 26 bands, 249 irreducible k-points): 6 s on 4 vCPUs (Intel Xeon).", "Together these used 7.2 vCPU-hours."]}}